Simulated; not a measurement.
{"material": "Cmcm HfGe₂(010) on Pm-3m CoAl(100)", "family": "joints between two conductors", "design": {"substrate": "CoAl", "film": "HfGe2", "fit": 1}, "method": "One abrupt interface between two stoichiometric slabs in vacuum, at 0 K, with the film strained to the substrate. Indices are on the axes of each space group's standard setting. Each crystal was relaxed beforehand in r²SCAN+rVV10 in VASP. The learned potential PET-MAD ranked its faces and endings, and with D3 chose the arrangement, and but for magnetic metals and some other magnets set the film's thinning and inner displacements and each slab's far face, which DFT holds as they are. r²SCAN+rVV10 in our DFT code (PAW, 480 eV, dipole correction) relaxed up to 6 Å on each side of the interface, and the same atoms of each slab alone, for up to three pairs of endings. The values are those of the pair with the highest work of separation less the cost of its two cuts, which is the potential's less what the bare slabs gain in DFT.", "check_against_measurements": {"summary": "The works were compared with published values for 30 pairs. The 6 pairs of solid elements, whose values rest on estimated surface energies, were 0.27 J/m² off (root mean square), but the 24 of a metal on a carbide, nitride or boride, mostly measured as liquid drops and then raised by 28% (the median by which the solid metals' calculated surface energies exceed their liquids' measured surface tensions), were 1.3 J/m² too high on average, and their differences hardly beat predicting none (1.15 against 1.26 J/m²). The work functions of 41 faces, nearly all of elements, were 0.31 eV off, and 0.11 eV too low on average. Works between other compounds, and the distance, are unchecked. About a fifth of the library was added after this comparison: most of its magnets, ordered alloys and semimetals, every crystal of over 24 atoms, and those with Pr, Nd or a noble gas.", "properties": {"work of separation": {"bar": "missed, with an error in a change of 1.18 J/m², against a bar of 0.45 and 1.44 for predicting no change", "least_change_taken_as_resolved": "1.45 J/m²"}, "contact potential": {"bar": "missed, with an error in a change of 0.41 eV, against a bar of 0.30 and 0.82 for predicting no change", "least_change_taken_as_resolved": "0.45 eV"}}}, "warnings": ["Nothing tests how far the two crystals would react in time, or whether this interface could be grown. Other faces, endings or oxygen contents can give very different values."], "substrate": {"formula": "CoAl", "space_group": "Pm-3m", "lattice_lengths_A": [2.817, 2.817, 2.817], "face": "(100)", "cells_in_the_ending": 1, "outer_planes_before_relaxing": "Co, Al at 1.4 Å, Co at 2.8 Å", "on_the_relaxed_bare_face": "each element's outermost atom lies at a depth of 0.0 Å for Co and 1.3 Å for Al", "bare_work_function_eV": 4.31}, "film": {"formula": "HfGe2", "space_group": "Cmcm", "lattice_lengths_A": [3.78, 14.938, 3.733], "face": "(010)", "cells_in_the_ending": 1, "outer_planes_before_relaxing": "Hf, Ge at 0.7 Å, Ge at 2.5 Å", "on_the_relaxed_bare_face": "each element's outermost atom lies at a depth of 0.0 Å for Ge and 0.2 Å for Hf", "note": "The lattice lengths are the unstrained crystal's, and the bare levels the strained film's.", "bare_work_function_eV": 3.84}, "fit": "5 cells of HfGe₂(010) on 9 of CoAl(100), with [201] along [010], in 71.4 Å² and 150 atoms; the film is strained by +1.2% and +0.0% in the plane and −0.4% along its normal", "values": {"work_of_separation_J_per_m2": 4.81, "shortest_distance_across_A": 2.28, "contact_potential_eV": -0.47}, "standard_errors": {"work_of_separation_J_per_m2": 0.02, "contact_potential_eV": 0.72}, "definitions": {"work_of_separation_J_per_m2": "The energy to part the interface into two relaxed slabs, with the film still strained.", "shortest_distance_across_A": "The shortest distance between an atom of the substrate and one of the film.", "contact_potential_eV": "The film's work function less the substrate's, on the bare faces that join.", "standard_errors": "Rough allowances for tied endings, a field in a slab, charge in r²SCAN's bands or a semimetal's gap on the k-mesh. They aren't statistical, and leave out the method's own error."}, "search": ["the learned potential PET-MAD, with D3's dispersion, relaxed 32 placings of 4 pairs of endings, and has a work of separation of 4.63 J/m² for this one", "CoAl ends, before relaxing and in one cell of its face, in Co, Al at 1.4 Å, Co at 2.8 Å", "HfGe₂ ends, before relaxing and in one cell of its face, in Hf, Ge at 0.7 Å, Ge at 2.5 Å"], "other_endings": ["in the same DFT with HfGe₂ ending in Ge₂, Hf at 2.2 Å, Ge at 2.9 Å, which ranks 0.08 J/m² behind: contact potential +0.97 eV and work of separation 4.76 J/m², with a bare work function of 5.27 eV for HfGe₂ and Ge–Co nearest across (its joined cell's furthest atom, of Ge, moved 0.64 Å)", "another pair of endings ties with the first, in this ranking or in the potential's alone, so its values could have come first"], "bonding": "shortest distance across 2.28 Å (Ge–Co, the film's atom first); contacts within 1.17 times their covalent radii and 0.7 Å of both atoms' shortest: Ge–Co 16.8 per nm² at 2.28–2.56 Å, Hf–Co 16.8 per nm² at 2.37–2.78 Å, Ge–Al 1.4 per nm² at 2.81 Å", "structure": {"cell_A": [[8.45, 0.0, 0.0], [0.0, 8.45, 0.0], [0.0, 0.0, 40.32]], "symbols": "Al Co Al Co Al Co Al Co Al Co Al Co Al Co Al Co Al Co Al Co Al Co Al Co Al Co Al Co Al Co Al Co Al Co Al Co Al Co Al Co Al Co Al Co Al Co Al Co Al Co Al Co Al Co Al Co Al Co Al Co Al Co Al Co Al Co Al Co Al Co Al Co Al Co Al Co Al Co Al Co Al Co Al Co Al Co Al Co Al Co Ge Ge Hf Ge Ge Hf Ge Ge Hf Ge Ge Hf Ge Ge Hf Ge Ge Hf Ge Ge Hf Ge Ge Hf Ge Ge Hf Ge Ge Hf Ge Ge Hf Ge Ge Hf Ge Ge Hf Ge Ge Hf Ge Ge Hf Ge Ge Hf Ge Ge Hf Ge Ge Hf Ge Ge Hf Ge Ge Hf", "substrate_atoms": 90, "positions_from_the_learned_potential_A": [[1.41, 1.41, 6.67], [8.45, 8.45, 7.99], [1.41, 1.41, 9.45], [0.0, 0.0, 10.84], [1.41, 1.41, 12.24], [0.0, 0.0, 13.65], [1.41, 1.41, 15.06], [8.45, 0.01, 16.42], [1.42, 1.47, 17.89], [0.02, 0.05, 19.16], [1.41, 4.23, 6.67], [8.45, 2.82, 7.99], [1.41, 4.22, 9.45], [0.0, 2.82, 10.84], [1.41, 4.22, 12.24], [0.0, 2.82, 13.65], [1.41, 4.23, 15.05], [8.45, 2.83, 16.44], [1.38, 4.21, 17.9], [0.0, 2.82, 19.3], [1.41, 7.04, 6.67], [8.45, 5.63, 7.99], [1.41, 7.04, 9.45], [0.0, 5.63, 10.84], [1.41, 7.04, 12.24], [0.0, 5.63, 13.65], [1.41, 7.04, 15.04], [8.44, 5.63, 16.42], [1.42, 7.05, 17.79], [0.02, 5.74, 19.12], [4.22, 1.41, 6.67], [2.82, 8.45, 7.99], [4.22, 1.41, 9.45], [2.82, 0.0, 10.84], [4.22, 1.41, 12.24], [2.82, 0.0, 13.65], [4.22, 1.41, 15.05], [2.82, 8.45, 16.45], [4.21, 1.42, 17.82], [2.77, 8.44, 19.24], [4.22, 4.23, 6.67], [2.82, 2.82, 7.99], [4.22, 4.22, 9.45], [2.82, 2.82, 10.84], [4.22, 4.22, 12.24], [2.82, 2.82, 13.65], [4.23, 4.22, 15.06], [2.82, 2.84, 16.46], [4.28, 4.23, 17.98], [2.86, 2.84, 19.31], [4.22, 7.04, 6.67], [2.82, 5.63, 7.99], [4.22, 7.04, 9.45], [2.82, 5.63, 10.84], [4.22, 7.04, 12.24], [2.82, 5.63, 13.65], [4.22, 7.04, 15.06], [2.83, 5.61, 16.46], [4.21, 6.96, 17.94], [2.74, 5.59, 19.32], [7.04, 1.41, 6.67], [5.63, 8.45, 7.99], [7.04, 1.41, 9.45], [5.63, 0.0, 10.84], [7.04, 1.41, 12.24], [5.63, 0.0, 13.65], [7.04, 1.41, 15.05], [5.62, 8.43, 16.43], [7.06, 1.4, 17.84], [5.57, 8.42, 19.17], [7.04, 4.23, 6.67], [5.63, 2.82, 7.99], [7.04, 4.22, 9.45], [5.63, 2.82, 10.84], [7.04, 4.22, 12.24], [5.63, 2.82, 13.65], [7.04, 4.23, 15.05], [5.64, 2.83, 16.44], [7.03, 4.24, 17.94], [5.69, 2.69, 19.22], [7.04, 7.04, 6.67], [5.63, 5.63, 7.99], [7.04, 7.04, 9.45], [5.63, 5.63, 10.84], [7.04, 7.04, 12.24], [5.63, 5.63, 13.65], [7.04, 7.04, 15.05], [5.63, 5.62, 16.46], [7.01, 7.05, 17.87], [5.69, 5.65, 19.47], [1.79, 5.94, 33.64], [7.7, 6.77, 33.65], [0.94, 7.62, 31.35], [0.1, 5.08, 31.01], [2.63, 0.01, 29.12], [1.79, 5.93, 28.43], [0.09, 5.08, 26.28], [0.94, 7.62, 26.28], [7.71, 6.77, 24.19], [1.75, 6.06, 23.2], [1.18, 7.18, 20.62], [3.8, 6.91, 21.18], [6.86, 4.25, 33.64], [4.32, 5.08, 33.65], [6.01, 5.93, 31.35], [5.17, 3.39, 31.01], [7.7, 6.77, 29.12], [6.86, 4.24, 28.43], [5.16, 3.39, 26.28], [6.01, 5.93, 26.28], [4.27, 5.1, 24.13], [6.88, 4.16, 23.57], [6.14, 5.93, 21.9], [0.01, 4.81, 21.32], [3.48, 2.56, 33.64], [0.94, 3.4, 33.65], [2.63, 4.24, 31.35], [1.79, 1.7, 31.01], [4.32, 5.08, 29.12], [3.48, 2.55, 28.43], [1.78, 1.7, 26.28], [2.63, 4.24, 26.28], [1.0, 3.38, 24.12], [3.5, 2.43, 23.27], [2.53, 4.22, 21.43], [5.04, 3.66, 21.33], [0.1, 0.87, 33.64], [6.01, 1.71, 33.65], [7.7, 2.55, 31.35], [6.86, 0.01, 31.01], [0.94, 3.39, 29.12], [0.1, 0.86, 28.43], [6.85, 0.01, 26.28], [7.7, 2.55, 26.28], [6.03, 1.69, 24.17], [0.09, 0.81, 23.33], [7.38, 2.39, 21.39], [1.56, 1.55, 21.14], [5.17, 7.63, 33.64], [2.63, 0.02, 33.65], [4.32, 0.86, 31.35], [3.48, 6.77, 31.01], [6.01, 1.7, 29.12], [5.17, 7.62, 28.43], [3.47, 6.77, 26.28], [4.32, 0.86, 26.28], [2.61, 0.02, 24.17], [5.16, 7.73, 23.4], [4.29, 1.2, 20.6], [6.98, 8.27, 21.2]], "relaxed_positions_A": [[1.41, 1.41, 6.67], [8.45, 8.45, 7.99], [1.41, 1.41, 9.45], [0.0, 0.0, 10.84], [1.41, 1.41, 12.24], [0.0, 0.0, 13.65], [1.41, 1.42, 15.07], [8.45, 0.01, 16.44], [1.4, 1.48, 17.94], [0.01, 0.04, 19.18], [1.41, 4.23, 6.67], [8.45, 2.82, 7.99], [1.41, 4.22, 9.45], [0.0, 2.82, 10.84], [1.41, 4.22, 12.24], [0.0, 2.82, 13.65], [1.4, 4.23, 15.07], [8.44, 2.83, 16.48], [1.35, 4.2, 17.97], [-0.08, 2.8, 19.45], [1.41, 7.04, 6.67], [8.45, 5.63, 7.99], [1.41, 7.04, 9.45], [0.0, 5.63, 10.84], [1.41, 7.04, 12.24], [0.0, 5.63, 13.65], [1.41, 7.04, 15.06], [8.43, 5.62, 16.45], [1.42, 7.04, 17.82], [-0.0, 5.77, 19.17], [4.22, 1.41, 6.67], [2.82, 8.45, 7.99], [4.22, 1.41, 9.45], [2.82, 0.0, 10.84], [4.22, 1.41, 12.24], [2.82, 0.0, 13.65], [4.22, 1.41, 15.06], [2.81, 8.45, 16.47], [4.18, 1.41, 17.83], [2.79, 8.45, 19.27], [4.22, 4.23, 6.67], [2.82, 2.82, 7.99], [4.22, 4.22, 9.45], [2.82, 2.82, 10.84], [4.22, 4.22, 12.24], [2.82, 2.82, 13.65], [4.22, 4.22, 15.07], [2.8, 2.84, 16.48], [4.26, 4.24, 17.98], [2.86, 2.85, 19.35], [4.22, 7.04, 6.67], [2.82, 5.63, 7.99], [4.22, 7.04, 9.45], [2.82, 5.63, 10.84], [4.22, 7.04, 12.24], [2.82, 5.63, 13.65], [4.22, 7.03, 15.07], [2.81, 5.6, 16.48], [4.2, 6.97, 17.94], [2.73, 5.59, 19.35], [7.04, 1.41, 6.67], [5.63, 8.45, 7.99], [7.04, 1.41, 9.45], [5.63, 0.0, 10.84], [7.04, 1.41, 12.24], [5.63, 0.0, 13.65], [7.03, 1.41, 15.06], [5.61, 8.44, 16.44], [7.05, 1.39, 17.86], [5.58, 8.41, 19.17], [7.04, 4.23, 6.67], [5.63, 2.82, 7.99], [7.04, 4.22, 9.45], [5.63, 2.82, 10.84], [7.04, 4.22, 12.24], [5.63, 2.82, 13.65], [7.04, 4.23, 15.07], [5.63, 2.83, 16.45], [7.03, 4.23, 17.97], [5.62, 2.67, 19.18], [7.04, 7.04, 6.67], [5.63, 5.63, 7.99], [7.04, 7.04, 9.45], [5.63, 5.63, 10.84], [7.04, 7.04, 12.24], [5.63, 5.63, 13.65], [7.04, 7.04, 15.06], [5.62, 5.62, 16.48], [7.0, 7.05, 17.87], [5.68, 5.65, 19.47], [1.9, 5.94, 33.71], [7.81, 6.78, 33.72], [1.05, 7.62, 31.43], [0.21, 5.09, 31.08], [2.74, 0.02, 29.19], [1.9, 5.94, 28.5], [0.2, 5.09, 26.35], [1.05, 7.62, 26.35], [7.8, 6.79, 24.26], [1.86, 6.05, 23.31], [1.23, 7.23, 20.64], [3.89, 6.89, 21.14], [6.97, 4.25, 33.71], [4.43, 5.09, 33.72], [6.12, 5.93, 31.43], [5.28, 3.4, 31.08], [7.81, 6.78, 29.19], [6.97, 4.25, 28.5], [5.27, 3.4, 26.35], [6.12, 5.93, 26.35], [4.39, 5.11, 24.18], [6.97, 4.23, 23.67], [6.33, 5.99, 21.87], [0.21, 4.82, 21.34], [3.59, 2.56, 33.71], [1.05, 3.4, 33.72], [2.74, 4.24, 31.43], [1.9, 1.71, 31.08], [4.43, 5.09, 29.19], [3.59, 2.56, 28.5], [1.89, 1.71, 26.35], [2.74, 4.24, 26.35], [1.1, 3.38, 24.18], [3.62, 2.45, 23.33], [2.73, 4.23, 21.5], [5.25, 3.66, 21.32], [0.21, 0.87, 33.71], [6.12, 1.71, 33.72], [7.81, 2.55, 31.43], [6.97, 0.02, 31.08], [1.05, 3.4, 29.19], [0.21, 0.87, 28.5], [6.96, 0.02, 26.35], [7.81, 2.56, 26.35], [6.13, 1.71, 24.26], [0.22, 0.77, 23.41], [7.61, 2.47, 21.81], [1.65, 1.57, 21.14], [5.28, 7.63, 33.71], [2.74, 0.02, 33.72], [4.43, 0.86, 31.43], [3.59, 6.78, 31.08], [6.12, 1.71, 29.19], [5.28, 7.63, 28.5], [3.58, 6.78, 26.35], [4.43, 0.87, 26.35], [2.74, 0.02, 24.24], [5.27, 7.73, 23.4], [4.33, 1.22, 20.63], [6.99, 8.44, 21.18]], "largest_force_eV_per_A": 0.059}, "run_times": ["structure search with the learned potential PET-MAD and D3 (150 atoms): 197 s on 16 vCPUs (AMD EPYC).", "r²SCAN+rVV10 relaxation of a slab in our DFT code, 5 runs (60 to 150 atoms): 85 to 501 s each on 16 vCPUs (AMD EPYC, Intel Xeon).", "r²SCAN+rVV10 single point of a slab in our DFT code, 5 runs (60 to 150 atoms): 85 to 884 s each on 16 vCPUs (AMD EPYC, Intel Xeon)."]}